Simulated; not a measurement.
{"formula": "LiI·2H2O", "space_group": "P-1", "property": "one free layer's structure and bands, and the energy to peel it off the crystal", "method": {"name": "r²SCAN+rVV10, with HSE06 for the gap that is marked so", "program": "dft", "known_error": "In our tests its exfoliation energies lay within the wide scatter of measurements for three crystals and 35% under the one measurement for a fourth, the gaps of 11 monolayers were on average a fifth narrower than tunnelling spectra give on a substrate (which itself narrows them), and the ionisation energies of three dichalcogenides were within 0.15 eV of the usual values on a substrate, so that with the narrow gaps their affinities came out 0.4 to 0.6 eV too large, while wide-gap BN's ionisation energy was 1.5 eV too small. Those tests were all without HSE06."}, "notes": ["Energies are for each Å² that the layer has in the crystal.", "The layers touch through hydrogen atoms and may be held by hydrogen bonds, which hold none of the crystals in our tests.", "Here k is in the reciprocal vectors of the layer's cell.", "The layer's other figures leave out spin–orbit coupling.", "The shortest contact between the crystal's layers is H–I.", "The layer was relaxed with about 14 Å of vacuum between its images, keeping its symmetry, and wasn't tested for distortions or unstable vibrations. Its cell is converged to about 0.3% by its stress, with any steps made between relaxations in fixed cells.", "The space group and the ground state are the bulk crystal's, as are the sizes of the errors in the later notes, though their warnings about the method hold for the layer too.", "The remaining notes are on the crystal's structure and ground state.", "The gap in r²SCAN+rVV10 is typically 20 to 30% too narrow, by our tests.", "With spin–orbit coupling a gap in r²SCAN+rVV10 is usually too narrow, so it needn't be nearer the real one than the gap without."], "caution": "Some of these results are doubtful; see the notes after them.", "values": {"exfoliation_energy_meV_per_Å2": 25.8, "exfoliation_energy_meV_per_atom": 53, "exfoliation_energy_without_relaxing_the_layer_meV_per_Å2": 33.4, "layer_band_gap_eV": 4.52, "layer_gap_is_direct": null, "layer_least_direct_gap_eV": 4.56, "layer_least_direct_gap_at": "Γ", "layer_band_gap_hse06_eV": 4.95, "layer_band_gap_with_spin_orbit_eV": 4.31, "layer_ionisation_energy_eV": 6.37, "layer_electron_affinity_eV": 1.85, "layer_magnetic_order": "none", "layer_thickness_between_outermost_nuclei_Å": 4.03, "layer_strain_when_freed_percent": {"least": -10.0, "greatest": 2.4}, "layer_spacing_in_the_crystal_Å": 6.11, "shortest_contact_between_layers_Å": 2.6}, "structure": {"free_layer": {"layer_group_in_its_standard_setting": "c2/m11", "cell": {"a": 5.443, "b": 6.247, "gamma": 115.82}, "columns": ["element", "x", "y", "height_Å"], "atoms": [["Li", 0.315, 0.6301, 0.0], ["Li", 0.685, 0.3699, 0.0], ["O", 0.3788, 0.3857, -1.174], ["O", 0.993, 0.6143, -1.174], ["O", 0.007, 0.3857, 1.174], ["O", 0.6212, 0.6143, 1.174], ["H", 0.4542, 0.4617, -2.017], ["H", 0.9925, 0.5383, -2.017], ["H", 0.2099, 0.2457, -1.404], ["H", 0.9641, 0.7542, -1.404], ["H", 0.0359, 0.2457, 1.404], ["H", 0.7901, 0.7542, 1.404], ["H", 0.0075, 0.4617, 2.017], ["H", 0.5458, 0.5383, 2.017], ["I", 0.7207, 0.0, -1.985], ["I", 0.2793, 0.0, 1.985]], "relaxed_in": "r²SCAN+rVV10"}, "bulk_crystal": {"cell": {"a": 5.315, "b": 6.759, "c": 6.868, "alpha": 62.84, "beta": 81.92, "gamma": 67.61}, "sites": [["Li", "2i", 0.2023, 0.1001, 0.0137], ["O", "2i", 0.1114, 0.9799, 0.8099], ["O", "2i", 0.4914, 0.2052, 0.8055], ["H", "2i", 0.0758, 0.1056, 0.6601], ["H", "2i", 0.2717, 0.8529, 0.7978], ["H", "2i", 0.444, 0.2408, 0.6576], ["H", "2i", 0.525, 0.3451, 0.7875], ["I", "2i", 0.2424, 0.3672, 0.2777]], "relaxed_in": "r²SCAN+rVV10", "starting_structure": "a guess, made by putting other elements into another crystal's structure, and relaxing or resizing it with learned potentials"}}, "ground_state": {"method": "r²SCAN+rVV10", "program": "dft", "energy_above_hull_meV_per_atom": 0, "magnetic_order": "none"}, "notes_on_the_results": {"notes": ["In the search for a better stacking of the layers, at least one stacking formed or broke a bond as its atoms relaxed, and is counted as it was before that.", "The layer's gap comes out indirect, with its valence top at a point near k = (0.2, 0.4) and its conduction bottom at Γ, but by under 0.1 eV, too little for the method to settle.", "In HSE06, by the DFT code, at the same positions and without spin–orbit coupling, the layer's gap is 4.95 eV, direct or nearly so. The crystal's gap in HSE06 is 4.99 eV.", "In the DFT code's r²SCAN+rVV10, the layer's gap is 4.31 eV with spin–orbit coupling and 4.52 eV without."]}, "run_times": {"this_property": ["r²SCAN+rVV10 single point, 16 runs (16 atoms): from 5 s (20 k-points, cell with vacuum) to 8 s (100 k-points) on 16 vCPUs (AMD EPYC), summing to 97 s.", "r²SCAN+rVV10 single point, 2 runs (16 atoms, cell with vacuum): 8 s (12 k-points) and 12 s (25 k-points) on 4 vCPUs (AMD EPYC).", "r²SCAN+rVV10 relaxation in a fixed cell, 14 runs (16 atoms): from 7 s (20 k-points, cell with vacuum, 6 steps) to 17 s (100 k-points, 13 steps) on 16 vCPUs, summing to 2.5 min.", "r²SCAN+rVV10 single point with band energies, 4 runs (16 atoms, cell with vacuum): from 6 s (24 k-points, bands at 25 k-points) to 26 s (25 k-points, bands at 49 k-points) on 16 vCPUs, summing to 50 s.", "HSE06 single point with band energies, 2 runs (16 atoms): 12 s (36 k-points, bands at 1 k-point) and 15 s (12 k-points, bands at 2 k-points, cell with vacuum) on 16 vCPUs (AMD EPYC).", "r²SCAN+rVV10+SOC single point with band energies, 2 runs (16 atoms, 12 k-points, cell with vacuum): 9 s (with a search for the band edges over many further k-points) and 11 s (bands at 12 k-points) on 16 vCPUs (AMD EPYC).", "Together these used 94 vCPU-minutes."]}}